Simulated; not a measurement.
{"formula": "HfZrO4", "space_group": "Cmmm", "property": "point defect", "of": {"defect": "Al on Zr's site"}, "method": {"name": "DD-RSH-CAM supercell at one k-point, with the atoms relaxed from where r²SCAN left them after a search in PBEsol, and corrected for its size, with r²SCAN's changes of energy in a larger supercell of 144 atoms", "program": "VASP 6.6.1, with our DFT code for the band gap and the permittivities, and pydefect 0.10.1 for the correction", "known_error": "Four deep acceptors' levels were 0.4 to 1.2 eV deeper than measured; those tests had no larger supercell and no relaxation in the hybrid."}, "notes": ["Charges from +3 to −1 were calculated, in a supercell of 72 atoms whose images lie 9.7 Å apart. There, at one mean-value k-point, away from Γ, VASP relaxed 24 defect structures with PBEsol, and then, with r²SCAN, the best at each charge that the defect held. A relaxation stops, often at its first step in the second functional, once it is predicted to gain under 4 meV more in the first or 8 meV in the second, and that gain is counted. One that runs out of steps may have up to 50 meV left. The size correction (after Kumagai and Oba) uses a static permittivity of 27 to 32 by axis.", "This Al has no valence electron left to give once the defect's charge is −1, so at +3 the further holes are on the host's atoms, some of which may have formed a new bond. Only the nearest neighbours are listed, so longer bonds may be left out.", "The remaining notes are on the crystal's structure and ground state.", "The gap in r²SCAN is typically 20 to 30% too narrow, by our tests."], "caution": "Some of these results are doubtful; see the notes after them.", "values": {"host_band_gap_eV": 6.45, "stable_charges": null, "transition_levels": [{"charges": "+3/+2", "above_valence_band_eV": 1.23, "below_conduction_band_eV": 5.22}, {"charges": "+2/0", "above_valence_band_eV": null, "below_conduction_band_eV": null}, {"charges": "0/-1", "above_valence_band_eV": 1.79, "below_conduction_band_eV": 4.65}], "capture_of_a_carrier": {"charge_before": 0, "captures": "electron", "zero_phonon_line_eV": 4.65, "relaxation_energy_eV": 1.74, "mean_phonon_energy_meV": 51, "huang_rhys_factor": 33.8, "classical_barrier_to_nonradiative_capture_eV": 1.22, "emission_peak_if_radiative_eV": 2.91, "emission_width_at_300_K_eV": 0.81}}, "structure": {"cell": {"a": 6.856, "b": 6.871, "c": 3.238}, "sites": [["Hf", "2a", 0, 0, 0], ["Zr", "2c", 0.5, 0, 0.5], ["O", "4g", 0.3043, 0, 0], ["O", "4j", 0, 0.1935, 0.5]], "relaxed_in": "r²SCAN", "starting_structure": "a calculated one from the Materials Project"}, "ground_state": {"method": "r²SCAN", "program": "our DFT code", "energy_above_hull_meV_per_atom": 52, "magnetic_order": "none"}, "notes_on_the_results": {"notes": ["VASP then relaxed the perfect cell and six of the defect's structures in DD-RSH-CAM, on the same lattice. The perfect cell's atoms moved by up to 0.01 Å, which gained 0.03 eV, and the defect's structures were given the same moves beforehand. The valence-band top is the perfect cell's highest level, moved by r²SCAN's step from its k-point to the true top, and the gap of 6.4 eV is DD-RSH-CAM's by our DFT code. These values leave out spin–orbit coupling, which hardly changes the ground state's gap. DD-RSH-CAM's share of exact exchange falls from 100% at short range to 22% at long range, which is the inverse of the crystal's electronic permittivity, and is half way between at 0.3 Å. Where a band edge is made of d levels whose shell isn't full, DD-RSH-CAM's gap can be far too wide: by 1 to 3 eV in the monoxides from MnO to NiO (Liu et al., 2020, J. Phys.: Condens. Matter 32, 015502). In our tests it is 0.7 eV too wide in TiO₂, whose shell is empty, and in LiCoO₂, whose cobalt has no moment, it is 6.5 eV where HSE06 gives 4.2.", "At a charge of +1 it was run only without spin, between two states that have spin. So a lower state there may have been missed, and the level that skips it isn't settled.", "With r²SCAN, VASP also relaxed the states that are stable or nearly so in a larger supercell, of 144 atoms whose images lie 13.7 Å apart, and corrected them likewise. That changed their energies by −0.03 eV at +1, −0.10 eV at 0 and −0.05 eV at −1. DD-RSH-CAM wasn't run in that cell, and its energies at those charges are given the same changes.", "As the Fermi level rises through the gap, the defect's charge seems to go from +3 to +2, then 0, then −1. (+3/+2) lies 1.23 eV above the valence-band top and 5.22 eV below the conduction-band bottom. (+2/0) isn't settled, and came out 1.34 eV above the valence-band top and 5.11 eV below the conduction-band bottom. It takes more than one electron at once, but there the charge +1 lies 0.01 eV higher, so near that a negative U isn't shown. (0/−1) lies 1.79 eV above the valence-band top and 4.65 eV below the conduction-band bottom.", "Counting from the valence-band top, the study from r²SCAN's energies, in HSE06's gap of 5.3 eV, has (+1/0) unsettled at 0.11 eV; (0/−1) at 0.99 eV. That puts (0/−1) 4.30 eV below HSE06's conduction-band bottom. That study's energy at a charge of 0 isn't plain r²SCAN's, whose self-interaction tends to spread a carrier. The trapped hole's energy is taken from its orbital, as calculated in the same structure without that carrier.", "At a charge of −1, it has 6 O at 1.98 to 2.05 Å, where Zr had 6 O at 2.10 Å. At a charge of 0, with one unpaired electron and 85% of the atoms' spin on one O, it has 6 O at 1.89 to 2.12 Å, where Zr had 6 O at 2.10 Å. At a charge of +2, with one unpaired electron and 85% of the atoms' spin on one O, it has 5 O at 1.80 to 1.88 Å, where Zr had 6 O at 2.10 Å, and lies 0.4 Å off the site. At a charge of +3, it has 6 O at 1.73 to 2.21 Å, where Zr had 6 O at 2.10 Å, and lies 0.6 Å off the site, and one O atom has moved 1.4 Å off its site.", "At a charge of +1 it can rearrange, but the best such structure that was found misses being stable by 0.01 eV where it comes nearest: it has 6 O at 1.83 to 2.07 Å, where Zr had 6 O at 2.10 Å, and lies 0.3 Å off the site, and one O atom has moved 1.0 Å off its site.", "The defect's own relaxation in DD-RSH-CAM gained 2.29 eV at +3, 0.99 eV at +2, 0.07 eV at +1, 1.06 eV at 0 and 0.01 eV at −1. With self-interaction taken out, the study in r²SCAN traps a hole 0.99 eV from the valence-band top, at a charge of 0. Methods can differ by half an eV or more on such a carrier, even on one structure.", "At a charge of 0 the defect can capture an electron from the conduction-band bottom, which frees 4.65 eV. The atoms then move, by 4.2 amu^½ Å in mass-weighted distance, and give 1.74 eV to phonons, so the emission peaks at 2.91 eV. Of that relaxation, 0.40 eV is the correction for the cell's size, mostly for the ions' polarisation beyond it. The motion and its forces are only those within the cell. By the forces that set off that motion, the phonons' mean energy is 51 meV, and so the Huang–Rhys factor is 34. That makes the band 0.70 eV wide at half its height in the cold, and 0.81 eV at 300 K. The two states' parabolas cross 1.2 eV up, which is the classical barrier to capture without light. Any error in DD-RSH-CAM's gap passes into these energies. Stiff modes rule the phonons' mean energy, so the Huang–Rhys factor is a lower bound. This hybrid's light wasn't checked against measurement.", "The remaining notes are on the crystal's structure and ground state.", "Another structure of this formula, one from the Materials Project in space group I4_1md, lies 15 meV per atom below the crystal."]}, "run_times": {"this_property": ["Our DFT code, r²SCAN DFPT permittivity and Born charges with their ground state (6 atoms, 128 k-points, 128-point k-mesh for the density and further k-points of its own for the field's response): 17 s on 4 vCPUs (AMD EPYC).", "Our DFT code, RPA@r²SCAN dielectric matrix at one q-point with its ground state (6 atoms, 8 k-points, 685 empty bands, 150 eV screening cutoff): 9 s on 4 vCPUs (AMD EPYC).", "Our DFT code, DD-RSH-CAM single point (6 atoms, 64 k-points): 13 s on 16 vCPUs (AMD EPYC).", "Our DFT code, r²SCAN single point (6 atoms, 128 k-points): 6 s on 4 vCPUs (AMD EPYC).", "Our DFT code, HSE06 single point (6 atoms, 64 k-points): 6 s on 16 vCPUs (AMD EPYC).", "Our DFT code, r²SCAN single point with band energies (6 atoms, 216 k-points, bands at 4 k-points): 4 s on 4 vCPUs (AMD EPYC).", "Our DFT code, r²SCAN DFPT Γ-point phonons, permittivity and Born charges with their ground state (6 atoms, 128 k-points, 128-point k-mesh for the density and further k-points of its own for the field's response): 28 s on 4 vCPUs (AMD EPYC).", "pydefect, finite-size charge corrections, 38 runs: 2 to 5 s each on 4 vCPUs, summing to 96 s.", "Its runs, timed or not, include those on the perfect crystal, and the semilocal search for the defect's structures."]}}